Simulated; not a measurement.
{"formula": "CrNi12Si3", "space_group": "P4/mmm", "property": "plasma frequency and Fermi velocity", "method": {"name": "r²SCAN", "program": "The DFT code and BoltzTraP2 26.3.1", "known_error": "In our tests on 28 metals, its plasma frequencies missed the measured ones by 13% in the median and were mostly too high, most of all in the magnets Fe and FeSn, at 1.7 and 2.6 times the measured."}, "notes": ["BoltzTraP2 interpolated the bands from 784 irreducible k-points. The sums over the Fermi surface are at 300 K, without spin–orbit coupling. The plasma frequency is Drude's, unscreened. All electrons are taken to have one mean free path λ, which isn't calculated. Correlations that make electrons heavier are left out.", "These are the figures of the magnetic order that is given, and can change much with that order.", "The remaining notes are on the crystal's structure and ground state.", "r²SCAN puts the magnetic metals Cr, Fe and Co too low in energy beside many of their compounds, so one that has been made can seem unstable, most of all where that element is among its competing phases.", "r²SCAN can give a metal moments that are too large, or that the real one lacks, and can choose the wrong order."], "caution": "The crystal's structure or ground state is in some doubt; see the notes after the results.", "structure": {"cell": {"a": 3.481, "c": 13.895}, "sites": [["Cr", "1a", 0, 0, 0], ["Ni", "1c", 0.5, 0.5, 0], ["Ni", "1d", 0.5, 0.5, 0.5], ["Ni", "2h", 0.5, 0.5, 0.2523], ["Ni", "4i", 0, 0.5, 0.1281], ["Ni", "4i", 0, 0.5, 0.3758], ["Si", "1b", 0, 0, 0.5], ["Si", "2g", 0, 0, 0.2521]], "relaxed_in": "r²SCAN", "starting_structure": "a calculated one from the Alexandria database"}, "values": {"plasma_frequency_eV": 1.91, "rms_fermi_velocity_1e5_m_per_s": 1.56, "resistivity_times_mean_free_path_1e-16_ohm_m2": 24.0, "lowest_plasma_frequency_eV": 1.46, "highest_plasma_frequency_eV": 2.1, "resistivity_times_mean_free_path_along_best_axis_1e-16_ohm_m2": 20.2, "resistivity_times_mean_free_path_along_worst_axis_1e-16_ohm_m2": 38.4, "spin_polarisation_of_current_percent": 18}, "ground_state": {"method": "r²SCAN", "program": "dft", "energy_above_hull_meV_per_atom": 16, "magnetic_order": "ferromagnetic", "kind_of_order_is_decided_in_this_method": false}, "notes_on_the_results": {"notes": ["The plasma frequency is 2.10 eV in the ab plane and 1.46 along c, with a root mean square of 1.91.", "The resistivity times λ is 20.2 × 10⁻¹⁶ Ω m² in the ab plane and 38.4 along c, with a harmonic mean of 24.0.", "The mean plasma frequency is 1.46 eV for the majority spin and 1.22 eV for the minority spin, which add in squares. In these sums the two spins have 0.42 and 0.19 states per eV and atom, with root-mean-square velocities of 1.44 and 1.80 × 10⁵ m/s. With one relaxation time, the current's spin polarisation is 18%, in favour of the majority spin.", "The remaining notes are on the crystal's structure and ground state.", "The magnetic order is undecided, since the lowest states are too close to rank with confidence."]}, "run_times": {"this_property": ["r²SCAN single point with band energies, 13 runs (16 atoms, 1,568 k-points, spin-polarised): from 51 s (bands at 157 k-points) to 96 s (bands at 262 k-points) on 16 vCPUs (AMD EPYC), summing to 15 min.", "BoltzTraP2, band interpolation and Boltzmann transport, 4 runs (16 atoms): from 6 s (31 bands, 63 irreducible k-points) to 11 s (32 bands, 784 irreducible k-points) on 4 vCPUs (AMD EPYC), summing to 31 s.", "Together these used 4.0 vCPU-hours."]}}